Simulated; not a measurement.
{"formula": "CaPt2ZnGa", "space_group": "I-4m2", "property": "optical response and colour of a metal", "method": {"name": "r²SCAN", "program": "dft", "known_error": "In our tests on 21 metals, its reflectance near 633 nm missed the measured one by 4 percentage points in the median, but by 19 to 28 in copper, TiN and AuAl₂, and in an earlier test by 38 in VN."}, "notes": ["The spectrum is that of independent particles, without local fields or spin–orbit coupling. The free electrons' damping isn't calculated, but taken as 0.1 eV. The transitions between bands are smeared by 0.1 eV, and their lifetimes, which would smooth peaks and dips, are left out.", "A reflectance is a flat surface's at normal incidence, and the colour is that of its mirror reflection in daylight. They and ε are means over polarisations. The film is free-standing and has that mean ε, and the sunlight is AM1.5G. The sphere is far smaller than the wavelength, and a value for a range is a mean over photon energy.", "The lowest plasmon is taken as the first energy at which ε₁ rises through zero with an ε₂ under 2, or under 5 if that zero is sharp. The strongest peak of energy loss can lie far higher. Over 8 eV ε₁ often grazes zero, so the plasmon can be many eV wide, and another zero could have counted. Its energy hasn't been tested against measurement."], "structure": {"cell": {"a": 4.05, "c": 11.416}, "sites": [["Ca", "2a", 0, 0, 0], ["Pt", "4e", 0, 0, 0.3845], ["Zn", "2c", 0, 0.5, 0.25], ["Ga", "2d", 0, 0.5, 0.75]], "relaxed_in": "r²SCAN", "starting_structure": "a calculated one from the Alexandria database"}, "values": {"unscreened_plasma_energy_of_free_electrons_eV": 5.99, "polarisation_of_plasmon_and_onset": "none, as they are those of the mean ε", "lowest_plasmon_eV": 11.8, "interband_onset_eV": null, "reflectance_percent": {"450 nm": 52, "550 nm": 53, "633 nm": 59, "650 nm": 60}, "permittivity_at_633_nm": {"ε1": -5.7, "ε2": 13}, "interband_ε2": {"0.5 eV": 45, "0.75 eV": 32, "1 eV": 28, "1.25 eV": 23, "1.5 eV": 15, "2 eV": 13, "3 eV": 10, "5 eV": 4.7}, "plasmonic_quality_−ε1/ε2_at_633_nm": 0.45, "colour_CIELAB": {"L*": 79, "a*": 4, "b*": 3, "C*": 5}, "sunlight_absorbed_by_an_opaque_piece_percent": 35, "daylight_through_a_10_nm_film_percent": 34, "width_of_hyperbolic_range_eV": 0.0, "absorption_of_a_small_sphere_in_water_um2_per_um3": {"400 to 700 nm": 21, "700 to 1350 nm": 6.1}, "mean_interband_ε2_from_800_to_2500_nm": 28}, "ground_state": {"method": "r²SCAN", "program": "dft", "energy_above_hull_meV_per_atom": 49, "magnetic_order": "none"}, "notes_on_the_results": {"notes": ["The mean ε₁ first rises through zero at 7.01 eV, but with an ε₂ of 2.8 that is too damped to count as a plasmon. With such a loss a zero counts only if its width is under a fifth of its energy, and this one's width is 1.96 eV. The lowest zero that is sharp, or has little loss, is the plasmon at 11.80 eV. By axis, the lowest plasmons are: none under 8 eV (a zero at 7.23 eV is too damped) across c and 6.87 eV along c.", "The mean ε₂ of the transitions between bands is already over 1 at 0.3 eV, the lowest energy that is looked at, so no onset is given. A clear window, in which it stays under 1 just above the plasmon, is looked for only where the plasmon lies under 5 eV.", "At 633 nm, by axis, ε is −2.0 + 14i across c and −13 + 9.4i along c. Depending on the polarisation, it reflects 51% across c and 75% along c, a contrast of 23 points by the unrounded values.", "The absorption of a small sphere of it in water has no strong, clear peak between 0.5 and 5 eV, but rises to 93 μm² per μm³ by 5 eV. The sphere's plasmon needs ε₁ near −3.5 and a small ε₂.", "From 6.88 eV to 7.23 eV, ε₁ is negative for one polarisation and positive for another, and that is the widest of several such stretches. But to count as hyperbolic it has to be larger in size than ε₂ in both, and no such range is 0.05 eV wide. Within that stretch it comes nearest at 6.94 eV, where ε is −0.46 + 3.3i across c and 0.29 + 1.9i along c."]}, "run_times": {"this_property": ["r²SCAN single point with independent-particle optics (5 atoms, 800 k-points, 400-point k-mesh for the optics, 81 bands, k·p interpolation between the k-points): 59 s on 4 vCPUs (AMD EPYC)."]}}